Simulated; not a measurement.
{"formula": "MgHgSn2As4", "space_group": "I-4", "property": "surface energy and band edges", "of": {"face": "(1 0 1)", "terminations": ["half a plane of Hg, with As at 0.68 Å and Sn at 1.36 Å beneath it as cut", "half a plane of Hg, with As at 0.69 Å and Mg at 1.36 Å beneath it as cut"]}, "method": {"name": "r²SCAN+rVV10 on a slab, with HSE06 for the band edges that are marked so", "program": "dft", "known_error": "We haven't tested such a face's values against measurement."}, "notes": ["The surface stress is rough: in our test on one face of a metal, it went from 0.8 to 1.9 N/m with the mesh and the thickness.", "The cut leaves half of one plane on each side, and a face that ends in a whole plane can have very different values.", "The cut breaks 4.9 Hg–As (2.65 Å), 2.5 Mg–As (2.60 Å) and 2.5 Sn–As (2.61 Å) bonds per nm², for the two new faces together.", "The slab's two sides differ, so its energy and stress are their means, and any pair of numbers is in the order of the terminations.", "The slab is bare and stoichiometric. A learned potential (PET-OMat) chose its cut and starting positions, from which r²SCAN+rVV10 relaxed it, with its middle held. A reconstruction may have been missed.", "The remaining notes are on the crystal's structure and ground state.", "The ground state's two gaps alone don't show whether spin–orbit coupling has inverted the bands."], "caution": "Some of these results are doubtful; see the notes after them.", "structure": {"cell": {"a": 6.095, "c": 11.921}, "sites": [["Mg", "2a", 0, 0, 0], ["Hg", "2c", 0, 0.5, 0.25], ["Sn", "2b", 0, 0, 0.5], ["Sn", "2d", 0, 0.5, 0.75], ["As", "8g", 0.2467, 0.2518, 0.8766]], "relaxed_in": "r²SCAN+rVV10", "starting_structure": "a calculated one from the Open Quantum Materials Database", "slab": {"atoms": 64, "thickness_A": 21.7, "surface_cell": {"a": 7.36, "b": 11.33, "gamma": 101.7}}}, "values": {"mean_surface_energy_J_per_m2": 0.69, "ionisation_energy_eV": null, "electron_affinity_eV": null, "mean_tensile_surface_stress_averaged_over_directions_N_per_m": 0.7, "outer_atoms_move_out_from_slab_middle_A": [{"Hg": -1.12}, {"Hg": -0.98}]}, "ground_state": {"method": "r²SCAN+rVV10", "program": "dft", "energy_above_hull_meV_per_atom": 13, "magnetic_order": "none"}, "notes_on_the_results": {"notes": ["Once relaxed, the slab seems to have an electric field inside, which tilts its levels from one face to the other. So its levels are unreliable, and aren't given as values.", "Relaxing forms new As–As bonds of 2.46 Å.", "It moves As atoms by up to 1.4 Å, so the values are of a face that has rearranged, and may no longer end as it was cut.", "The slab has no gap, because its faces have states of their own or charge passes between them. Moments or a larger reconstruction could open a gap and lower the energy.", "The values leave out spin–orbit coupling, which takes the crystal's gap from 0.17 to 0.08 eV, and can move both band edges. If it inverts the bands, the real face may have states that cross the gap.", "Another cut of this face, which the learned potential puts about as low or lower, wasn't calculated to the end or failed a check.", "The remaining notes are on the crystal's structure and ground state.", "In r²SCAN+rVV10, a gap as narrow as this crystal's is often half the real one, or less."]}, "run_times": {"this_property": ["The learned potential PET-OMat, first guess at the structure, which DFT may not use (8 atoms): 10 s on 4 vCPUs (AMD EPYC).", "The learned potential PET-OMat, screening and relaxations of candidate slabs, 4 runs (at most 128 atoms): from 28 s (1 face) to 4.3 min (14 faces) on 16 vCPUs, summing to 7.5 min.", "r²SCAN+rVV10 single point, 23 runs: from 20 s (24 atoms, 9 k-points, cell with vacuum) to 6.3 min (64 atoms, 40 k-points, cell with vacuum) on 16 vCPUs (AMD EPYC), summing to 41 min.", "r²SCAN+rVV10 single point, 3 runs: from 16 s (8 atoms, 128 k-points) to 49 s (24 atoms, 16 k-points, cell with vacuum) on 4 vCPUs, summing to 97 s.", "r²SCAN+rVV10 relaxation in a fixed cell, 6 runs (cell with vacuum): from 71 s (40 atoms, 9 k-points, 6 steps) to 7.3 min (64 atoms, 20 k-points, 7 steps) on 16 vCPUs (AMD EPYC), summing to 19 min.", "r²SCAN+rVV10 relaxation in a fixed cell (24 atoms, 9 k-points, cell with vacuum, 5 steps): 5 s on one H100 GPU.", "HSE06 single point (8 atoms, 75 k-points): 11 s on 16 vCPUs (AMD EPYC).", "HSE06 single point with band energies (8 atoms, 75 k-points, bands at 3 k-points): 36 s on 16 vCPUs (AMD EPYC).", "r²SCAN+rVV10 single point with band energies (8 atoms, 75 k-points, bands at 1 k-point): 12 s on 4 vCPUs (AMD EPYC).", "r²SCAN+rVV10 single point with band energies, 2 runs (cell with vacuum): 96 s (40 atoms, 16 k-points, bands at 20 k-points) and 5.6 min (64 atoms, 15 k-points, bands at 17 k-points) on 16 vCPUs (AMD EPYC).", "HSE06 single point, 2 runs (48 atoms, 6 k-points, cell with vacuum): 40 to 43 min each on 32 vCPUs (AMD EPYC).", "HSE06 single point (24 atoms, 9 k-points, cell with vacuum): 11 min on 16 vCPUs (AMD EPYC).", "Together these used 67 vCPU-hours and 5 s of an H100.", "These runs were for 5 cuts of its faces together."]}}